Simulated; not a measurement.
{"formula": "AgCuGeF6", "space_group": "P-31c", "property": "lattice thermal conductivity", "of": {"temperature_K": 300}, "method": {"name": "harmonic phonons by finite displacements in r²SCAN", "program": "Our DFT code for the forces and phonopy 4.13 for the interpolation, with our own scripts for the force constants and sums", "known_error": "In our tests of r²SCAN, 11 of 136 crystals with a measured structure had an imaginary mode, and in 7 crystals whose lowest mode was at 20i to 73i cm⁻¹, VASP's lay within 9 cm⁻¹ of it."}, "notes": ["The electrons are smeared by 0.15 eV, which weakens any anomaly that comes from the Fermi surface.", "In a metal an imaginary mode can depend on the functional: in our test on a compound without moments, one of about 70i cm⁻¹ in r²SCAN was a real 75 in PBEsol.", "The k-points can move a metal's low modes far: in our tests a denser mesh raised one by half in one metal, and made a large imaginary one real in another.", "The remaining notes are on the crystal's structure and ground state.", "r²SCAN puts Cu's and Ag's filled d levels too high, so such a compound's gap is typically 1 to 2 eV too narrow, and can close."], "caution": "Some of these results are doubtful; see the notes after them.", "values": {"conductivity_W_per_m_K": null}, "structure": {"cell": {"a": 5.477, "c": 9.593}, "sites": [["Ag", "2b", 0, 0, 0], ["Cu", "2c", "1/3", "2/3", 0.25], ["Ge", "2d", "2/3", "1/3", 0.25], ["F", "12i", 0.0566, 0.3994, 0.6431]], "relaxed_in": "r²SCAN", "starting_structure": "a calculated one from the Alexandria database"}, "ground_state": {"method": "r²SCAN", "program": "our DFT code", "energy_above_hull_meV_per_atom": 99, "magnetic_order": "none"}, "notes_on_the_results": {"notes": ["No conductivity was calculated, since the Boltzmann equation needs every phonon to be real.", "There are imaginary modes at 4 of the 4 wavevectors that were calculated. The lowest calculated mode is 45i cm⁻¹ at Γ. It has 91% of its kinetic energy on F. F moves furthest. So the crystal, as calculated, would distort at 0 K, unless zero-point motion prevents it. Heat can make such a structure stable, which harmonic phonons can't show."]}, "run_times": {"this_property": ["Our DFT code, r²SCAN single point (18 atoms, 192 k-points): 24 s on 4 vCPUs (AMD EPYC).", "Our DFT code, r²SCAN single point, 95 runs: from 17 s (18 atoms, 192 k-points) to 1.8 min (36 atoms, 216 k-points) on 16 vCPUs, summing to 92 min.", "phonopy, phonon spectrum and thermal properties from given force constants (18 atoms): 3 s on 4 vCPUs (AMD EPYC).", "phonopy, phonon density of states from given force constants (18 atoms): 2 s on 4 vCPUs (AMD EPYC).", "Together these used 25 vCPU-hours."]}}